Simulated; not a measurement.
{"formula": "Li6IrO6", "space_group": "R-3", "property": "refractive index and optical absorption", "method": {"name": "r²SCAN by independent particles, moved to HSE06's gap, without excitons, local fields, phonons or spin–orbit coupling", "program": "dft", "known_error": "We have no test on magnets, and in our tests on 54 other crystals with direct gaps over 1.2 eV, it missed the refractive index measured below the gap by 3% on average."}, "notes": ["Spin–orbit coupling, which is left out, may change the gap and this spectrum.", "The onsets share the error of HSE06's gap. In our one test on a magnet of a 4d or 5d metal HSE06's gap was about 2 eV wider than the measured one, and in 44 magnetic insulators of 3d metals it missed by 0.7 eV on average.", "The remaining notes are on the crystal's structure and ground state.", "With spin–orbit coupling a gap in r²SCAN is usually too narrow, so it needn't be nearer the real one than the gap without.", "The magnetic orders were compared without spin–orbit coupling, which is strong on Ir, and can change which is lowest.", "r²SCAN can choose the wrong magnetic order, or give one to a crystal that really has none."], "caution": "Some of these results are doubtful; see the notes after them.", "values": {"refractive_index_at_long_wavelengths": 2.21, "electronic_permittivity": 4.89, "refractive_index_at_589_nm": 2.56, "refractive_index_at_589_nm_by_polarisation": {"across c": 2.58, "along c": 2.5}, "birefringence_at_long_wavelengths": 0.008, "birefringence_at_589_nm": 0.087, "abbe_number": null, "onset_of_direct_absorption_at_1_per_μm_eV": 2.32, "onset_above_band_gap_eV": 0.05, "onset_of_direct_absorption_at_10_per_μm_eV": 2.42, "direct_absorption_at_589_nm_per_μm": 0, "efficiency_of_an_ideal_solar_cell_0.5_μm_thick_by_direct_absorption_percent": 14.0}, "structure": {"cell": {"a": 7.778, "c": 6.895}, "sites": [["Li", "18f", 0.0383, 0.2639, 0.6771], ["Ir", "3a", 0, 0, 0], ["O", "18f", 0.0554, 0.2243, 0.1642]], "relaxed_in": "r²SCAN", "starting_structure": "a guess, made by putting other elements into another crystal's structure, and relaxing or resizing it with learned potentials"}, "ground_state": {"method": "r²SCAN", "program": "dft", "energy_above_hull_meV_per_atom": 0, "magnetic_order": "antiferromagnetic"}, "notes_on_the_results": {"notes": ["Every transition is moved up by 1.22 eV, which makes the least direct gap 2.32 eV, as in HSE06. The band gap in HSE06 is 2.27 eV, and without phonons nothing is absorbed between the two.", "The transition across r²SCAN's least direct gap is weak: its Kane energy 2|p|²/m is 0.06 eV, as a mean over polarisations (0.05 across c and 0.07 along c). No transition at that point up to 3.0 eV higher has a mean Kane energy of 1 eV.", "Up to 9 eV, the mean ε₂, smoothed by 0.1 eV, has peaks of 5.1 at 2.6 eV, 7.9 at 3.9 eV, 1.5 at 5.7 eV and 6.6 at 7.4 eV.", "The mean index rises by 0.5042 from 656 to 486 nm, for an Abbe number of 3.1, which doesn't count, since the crystal absorbs at or near those wavelengths.", "Sunlight (AM1.5G) offers 9.4 mA/cm² above the band gap of 2.27 eV, of which a film 500 nm thick on a mirror, with no reflection at its front, absorbs 7.7. With only the radiative loss of a perfect absorber with that gap, a film's efficiency would be 14.0%. That is as uncertain as the absorption near the edge.", "The shift exceeds the gap that it corrects, so the strength of the absorption near the edge is uncertain. Where that absorption is strong, the index is uncertain too, even at long wavelengths. In a magnet one shift for all transitions is crude, and those within an ion's own shell, which colour many such crystals, are missing. If p, d or f levels of Ir form a band edge, spin–orbit coupling mixes them, which can brighten a weak or forbidden transition, though not one that parity forbids.", "The remaining notes are on the crystal's structure and ground state.", "Without a U, the gap in r²SCAN of a compound with moments on an open d shell can be several times too narrow."]}, "run_times": {"this_property": ["HSE06 single point with band energies (26 atoms, 32 k-points, bands at 3 k-points, spin-polarised): 73 s on 16 vCPUs (Intel Xeon).", "r²SCAN single point with independent-particle optics (26 atoms, 162 k-points, 142 bands, k·p interpolation between the k-points, spin-polarised): 34 s on 16 vCPUs (AMD EPYC).", "r²SCAN single point with independent-particle optics (26 atoms, 162 k-points, 1 k-point for the optics, 42 empty bands, spin-polarised): 28 s on 16 vCPUs (Intel Xeon).", "Together these used 36 vCPU-minutes."]}}